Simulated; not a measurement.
{"formula": "Ca7Pt4Sn13", "space_group": "P4/m", "property": "Mössbauer parameters", "of": {"nucleus": "119Sn"}, "method": {"name": "r²SCAN", "program": "dft", "known_error": "In our tests its isomer shifts missed 27 measured ones by 0.12 mm/s on average, and its splittings were typically a quarter off, and too large for tin(II)."}, "notes": ["The parameters are for atoms at rest. Velocities are for the γ ray of 23.87 keV. The splitting has the sign of eQVzz, for the excited level's tabulated quadrupole moment Q of −132 mb (Stone, IAEA, INDC(NDS)-0833, 2021). A site's number counts its element's sites in the structure's order.", "The isomer shift is against CaSnO₃ or SnO₂, from the density at the nucleus by a straight line that is fitted to the measured shifts of 27 sites. How well it ranks similar crystals hasn't been tested.", "Spin–orbit coupling is left out, which can move the gradients at and beside Pt and Sn. In our tests it moved some heavy elements' by next to nothing, and Bi's in Bi₂Se₃ by over half."], "structure": {"cell": {"a": 11.405, "c": 4.693}, "sites": [["Ca", "1a", 0, 0, 0], ["Ca", "2f", 0, 0.5, 0.5], ["Ca", "4k", 0.3302, 0.3313, 0.5], ["Pt", "4j", 0.1211, 0.7208, 0], ["Sn", "1c", 0.5, 0.5, 0], ["Sn", "4j", 0.1131, 0.2899, 0], ["Sn", "4j", 0.2231, 0.5115, 0], ["Sn", "4k", 0.0724, 0.817, 0.5]], "relaxed_in": "r²SCAN", "starting_structure": "a guess, made by putting other elements into another crystal's structure, and relaxing or resizing it with learned potentials"}, "values": {"sites": {"Sn1": {"isomer_shift_mm_per_s": 2.19, "quadrupole_splitting_mm_per_s": 1.69, "Vzz_1e21_V_per_m2": -20.4, "asymmetry": 0, "Vzz_axis": "along c"}, "Sn2": {"isomer_shift_mm_per_s": 1.95, "quadrupole_splitting_mm_per_s": 1.07, "Vzz_1e21_V_per_m2": -12.2, "asymmetry": 0.58, "Vzz_axis": "at right angles to c"}, "Sn3": {"isomer_shift_mm_per_s": 1.95, "quadrupole_splitting_mm_per_s": -1.21, "Vzz_1e21_V_per_m2": 14.2, "asymmetry": 0.43, "Vzz_axis": "at right angles to c"}, "Sn4": {"isomer_shift_mm_per_s": 2.07, "quadrupole_splitting_mm_per_s": -1.67, "Vzz_1e21_V_per_m2": 20.1, "asymmetry": 0.01, "Vzz_axis": "at right angles to c"}}, "mean_isomer_shift_mm_per_s": 2.0}, "ground_state": {"method": "r²SCAN", "program": "dft", "energy_above_hull_meV_per_atom": 32, "magnetic_order": "none"}, "notes_on_the_results": {"notes": ["By Löwdin's projections, Sn1's valence shell holds 1.49 s and 2.84 p electrons, of which the p orbital along the axis of Vzz holds 1.21 electrons, and the two across it 0.81 each on average; Sn3's valence shell holds 1.43 s and 3.11 p electrons, of which the p orbital along the axis of Vzz holds 0.89 electrons, and the two across it 1.11 each on average; Sn4's valence shell holds 1.47 s and 2.73 p electrons, of which the p orbital along the axis of Vzz holds 0.77 electrons, and the two across it 0.98 each on average. These counts move charge from anions to cations, so they compare only between sites with like neighbours, and to about 0.03 electron. In our tests such counts followed large changes of a gradient, but not always those of about 10%. In a few test crystals an s electron was worth about +3.6 mm/s of shift, and a p electron −0.4."]}, "run_times": {"this_property": ["r²SCAN single point with electric field gradients, 2 runs (24 atoms): 22 s (288 k-points) and 34 s (144 k-points) on 16 vCPUs.", "r²SCAN single point (24 atoms, 144 k-points): 48 s on 16 vCPUs (Intel Xeon).", "Together these used 28 vCPU-minutes."]}}